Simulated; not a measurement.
{"formula": "Sc4PN2", "space_group": "Cmcm", "property": "Bader charges", "method": {"name": "r²SCAN, with Bader's analysis of the density", "program": "our DFT code", "known_error": "In our tests on over 100 crystals, our DFT code's and VASP's mean charges of an element differed by 0.01 e in the median, and by about 0.3 e at most, in perchlorates, where our DFT code's match a calculation with all the electrons."}, "notes": ["Sites are numbered by element in the order of the structure's list, and are given only where an element's atoms differ by 0.05 e or more.", "A Bader charge is not an oxidation state: in a salt it's usually smaller, and in an alloy it also counts how the atoms share the space.", "Our own script averages the atoms' charges, and gives any maximum of the density on a bond between two like atoms of a non-metal or metalloid to those atoms.", "Electrons between the atoms, as in an electride, count as an atom's unless the density has a maximum there."], "caution": "The crystal's structure or ground state is in some doubt; see the notes after the results.", "structure": {"cell": {"a": 3.379, "b": 10.831, "c": 11.114}, "sites": [["Sc", "4a", 0, 0, 0], ["Sc", "4c", 0, 0.4292, 0.25], ["Sc", "8f", 0, 0.264, 0.6083], ["P", "4c", 0, 0.1082, 0.25], ["N", "8f", 0, 0.3638, 0.0601]], "relaxed_in": "r²SCAN", "starting_structure": "a calculated one from the Alexandria database"}, "values": {"mean_charges_e": {"Sc": 1.56, "P": -2.08, "N": -2.01}, "charges_of_unlike_sites_e": {"Sc1": 1.68, "Sc2": 1.43, "Sc3": 1.56}, "mean_basin_volumes_Å3": {"Sc": 10.8, "P": 26.9, "N": 15.3}, "electrons_outside_the_atoms_per_formula_unit": 0.14}, "ground_state": {"method": "r²SCAN", "program": "our DFT code", "energy_above_hull_meV_per_atom": 78, "magnetic_order": "ferromagnetic", "kind_of_order_is_decided_in_this_method": false}, "notes_on_the_results": {"notes": ["The density has maxima away from the nuclei, whose 0.14 electrons per formula unit belong to no atom.", "The remaining notes are on the crystal's structure and ground state.", "The magnetic order is undecided, since a rougher run with opposed spins, which are slight within the atomic spheres, ended near or below parallel spins and wasn't followed up. DFT often gives a metal weak moments that the real one lacks, so this one's may not be real."]}, "run_times": {"this_property": ["Our DFT code, r²SCAN single point with Bader charges, 2 runs (14 atoms, 450 k-points, spin-polarised): 47 to 75 s each on 16 vCPUs."]}}